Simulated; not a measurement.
{"solid": "PdSi", "about": "A crystal that was calculated as a possible film or rival in conductors' atomic layer deposition. It may be unstable, or no solid at these temperatures. It was relaxed from a database's structure, with no shaking. No other forms were searched, so this needn't be the lowest or the usual one.", "method": "Plane-wave PAW DFT, with no Hubbard U or spin–orbit coupling. rev-vdW-DF2 made the structures, and the other functionals are single points on those. Each energy had a search for lower electronic states, and is extrapolated to no smearing. optB88-vdW is close kin to rev-vdW-DF2, so their agreement shows little, and RPBE has no dispersion, which leaves layered and molecular crystals strained or unbound. Every functional's thermal terms come from rev-vdW-DF2's harmonic phonons (by phonopy), at a fixed volume, with no electronic, magnetic or configurational entropy. Melting, sublimation and other changes of phase are ignored.", "lab_check": "Against 26 measured enthalpies of formation of silicides and aluminides, the mean absolute error was 0.032 eV an atom (5.9% of the mean size) in rev-vdW-DF2, 0.046 (8.6%) in r²SCAN+rVV10, 0.049 (9.1%) in optB88-vdW and 0.026 (4.8%) in RPBE. In rev-vdW-DF2, 226 differences between them of over 0.1 eV an atom (0.29 on average) were 15% off, and 100% had the right sign. So rev-vdW-DF2 met our pass mark (0.07 eV an atom and 15%, with differences under 50% off and 85% right in sign). Other solids weren't checked.", "formation_in_eV_an_atom": {"from": "solid Pd and solid Si", "static_energy": {"rev-vdW-DF2": -0.518, "r²SCAN+rVV10": -0.516, "optB88-vdW": -0.448, "RPBE": -0.506}, "agreement_on_that": "The methods agree on the sign, and range over 0.07 eV an atom, or 14% of their mean.", "enthalpy_at_298_K": {"rev-vdW-DF2": -0.521, "r²SCAN+rVV10": -0.519, "optB88-vdW": -0.452, "RPBE": -0.51}, "free_energy_at_200_°C": {"rev-vdW-DF2": -0.529, "r²SCAN+rVV10": -0.527, "optB88-vdW": -0.46, "RPBE": -0.517}, "free_energy_at_300_°C": {"rev-vdW-DF2": -0.531, "r²SCAN+rVV10": -0.529, "optB88-vdW": -0.462, "RPBE": -0.519}, "free_energy_at_400_°C": {"rev-vdW-DF2": -0.533, "r²SCAN+rVV10": -0.531, "optB88-vdW": -0.464, "RPBE": -0.521}}, "in_rev-vdW-DF2": {"space_group": "Pnma (62)", "volume_in_Å³_an_atom": 14.95, "shortest_distances_in_Å": {"Pd–Pd": 2.906, "Pd–Si": 2.448, "Si–Si": 2.798}, "structure": {"cell": {"a_Å": 5.627, "b_Å": 3.459, "c_Å": 6.145, "alpha": 90.0, "beta": 90.0, "gamma": 90.0}, "fractional_positions": "Si 0.1782 0.2500 0.5736; Si 0.8218 0.7500 0.4264; Si 0.6782 0.2500 0.9264; Si 0.3218 0.7500 0.0736; Pd 0.0037 0.2500 0.1908; Pd 0.9963 0.7500 0.8092; Pd 0.5037 0.2500 0.3092; Pd 0.4963 0.7500 0.6908"}, "phonons": {"atoms_in_the_supercell": 32, "highest_in_cm⁻¹_with_no_LO–TO_splitting": 360, "zero_point_energy_in_eV_an_atom": 0.038, "entropy_at_298_K_in_J/K_a_mole_of_formula_units": 59.0}}, "doubts": ["All four functionals make solid Pd a weak ferromagnet, which the real metal isn't. The energies of formation count from that state."], "run_times": ["rev-vdW-DF2 relaxation of a crystal (8 atoms): 30 s on 16 vCPUs (Intel Xeon).", "rev-vdW-DF2 single point, with a search for lower electronic states (8 atoms): 29 s on 16 vCPUs (AMD EPYC).", "r²SCAN+rVV10 single point, with a search for lower electronic states (8 atoms): 27 s on 16 vCPUs (AMD EPYC).", "optB88-vdW single point, with a search for lower electronic states (8 atoms): 18 s on 16 vCPUs (AMD EPYC).", "RPBE single point, with a search for lower electronic states (8 atoms): 16 s on 16 vCPUs (AMD EPYC).", "rev-vdW-DF2 forces for phonopy's finite displacements, in the DFT code (32 atoms): 55 s on 16 vCPUs (AMD EPYC)."]}